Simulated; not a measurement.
{"formula": "K2ThSnS4", "space_group": "P2/m", "property": "Mössbauer parameters", "of": {"nucleus": "119Sn"}, "method": {"name": "r²SCAN+rVV10", "program": "dft", "known_error": "In our tests its isomer shifts missed 27 measured ones by 0.12 mm/s on average, and its splittings were typically a quarter off, and too large for tin(II)."}, "notes": ["The parameters are for atoms at rest. Velocities are for the γ ray of 23.87 keV. The splitting has the sign of eQVzz, for the excited level's tabulated quadrupole moment Q of −132 mb (Stone, IAEA, INDC(NDS)-0833, 2021).", "The isomer shift is against CaSnO₃ or SnO₂, from the density at the nucleus by a straight line that is fitted to the measured shifts of 27 sites. How well it ranks similar crystals hasn't been tested.", "Spin–orbit coupling is left out, which can move the gradients at and beside Th and Sn. In our tests it moved some heavy elements' by next to nothing, and Bi's in Bi₂Se₃ by over half.", "The remaining notes are on the crystal's structure and ground state.", "The gap in r²SCAN+rVV10 is typically 20 to 30% too narrow, by our tests."], "structure": {"cell": {"a": 7.33, "b": 4.197, "c": 7.562, "beta": 108.18}, "sites": [["K", "1a", 0, 0, 0], ["K", "1e", 0.5, 0.5, 0], ["Th", "1f", 0, 0.5, 0.5], ["Sn", "1g", 0.5, 0, 0.5], ["S", "2m", 0.2259, 0, 0.7088], ["S", "2n", 0.2474, 0.5, 0.2906]], "relaxed_in": "r²SCAN+rVV10", "starting_structure": "a calculated one from the Alexandria database"}, "values": {"sites": {"Sn": {"isomer_shift_mm_per_s": 4.01, "quadrupole_splitting_mm_per_s": -0.22, "Vzz_1e21_V_per_m2": 2.63, "asymmetry": 0.3, "Vzz_axis": "towards a neighbouring S"}}}, "ground_state": {"method": "r²SCAN+rVV10", "program": "dft", "energy_above_hull_meV_per_atom": 34, "magnetic_order": "none"}, "notes_on_the_results": {"notes": ["By Löwdin's projections, Sn's valence shell holds 1.92 s and 1.59 p electrons, of which the p orbital along the axis of Vzz holds 0.51 electrons, and the two across it 0.54 each on average. These counts move charge from anions to cations, so they compare only between sites with like neighbours, and to about 0.03 electron. In our tests an imbalance of under 0.2 electron followed the gradient poorly. In a few test crystals an s electron was worth about +3.6 mm/s of shift, and a p electron −0.4."]}, "run_times": {"this_property": ["r²SCAN+rVV10 single point with electric field gradients (8 atoms, 168 k-points): 24 s on 4 vCPUs (Intel Xeon).", "r²SCAN+rVV10 single point (8 atoms, 168 k-points): 22 s on 4 vCPUs (Intel Xeon).", "Together these used 3.1 vCPU-minutes."]}}